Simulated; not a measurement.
{"formula": "KCrS2", "space_group": "R-3m", "property": "dielectric response", "method": {"name": "r²SCAN finite displacements for the vibrations and the Born charges, by forces and Berry phases, and HSE06 perturbation theory for the electronic permittivity, at 0 K, in its magnetic order", "program": "dft", "known_error": "In our tests of this method on magnetic insulators in which HSE06 gave a value, most of them with a U, the electronic permittivity was typically 5% from the measured one (12 crystals, whose mean errors reached 10%), and the static one typically 7% (15, many measured at room temperature, whose mean errors reached 21%)."}, "notes": ["The indices and the reflectance, at normal incidence, hold well below the gap and above the vibrations, and the polarisability is by Clausius and Mossotti's relation. A single permittivity is a mean over directions, and the single index and the reflectance follow from the mean electronic permittivity. The principal indices are listed lowest first, and the birefringence is their spread.", "Tensors have x along a and y in the plane of a and b, and a Born tensor is that of the atom at its site's listed position, with a row for each direction of the field.", "The listed frequencies are harmonic, at Γ and transverse, with each degenerate set given once. Stability away from Γ wasn't calculated.", "The remaining notes are on the crystal's structure and ground state.", "r²SCAN can choose the wrong magnetic order, or give one to a crystal that really has none."], "caution": "Some of these results are doubtful; see the notes after them.", "values": {"static_permittivity": 9.24, "electronic_permittivity": 5.87, "ionic_permittivity": 3.37, "refractive_index": 2.42, "principal_refractive_indices": [2.066, 2.584, 2.584], "birefringence": 0.518, "reflectance_below_the_gap": 0.173, "electronic_polarisability_Å3_per_formula_unit": 12.1, "static_permittivity_tensor": [[10.4, 0, 0], [0, 10.4, 0], [0, 0, 6.86]], "electronic_permittivity_tensor": [[6.68, 0, 0], [0, 6.68, 0], [0, 0, 4.27]], "born_charges_e": [{"site": "K", "mean": 1.26, "tensor": [[0.95, 0, 0], [0, 0.95, 0], [0, 0, 1.9]]}, {"site": "Cr", "mean": 2.33, "tensor": [[3.16, 0, 0], [0, 3.16, 0], [0, 0, 0.67]]}, {"site": "S", "mean": -1.8, "tensor": [[-2.05, 0, 0], [0, -2.05, 0], [0, 0, -1.28]]}], "infrared_active_frequencies_cm-1": [119, 182, 290, 335], "permittivity_that_each_adds": [0.26, 0.71, 2.25, 0.15], "other_optical_frequencies_cm-1": [249, 312], "highest_polar_longitudinal_frequency_cm-1": 356}, "structure": {"cell": {"a": 3.649, "c": 21.251}, "sites": [["K", "3a", 0, 0, 0], ["Cr", "3b", 0, 0, 0.5], ["S", "6c", 0, 0, 0.2261]], "relaxed_in": "r²SCAN", "starting_structure": "a measured one from the Crystallography Open Database"}, "ground_state": {"method": "r²SCAN", "program": "dft", "energy_above_hull_meV_per_atom": 0, "magnetic_order": "ferromagnetic", "kind_of_order_is_decided_in_this_method": false}, "notes_on_the_results": {"notes": ["Those differ slightly, which adds to the error of any difference between the runs, and can by itself fail a check.", "Perturbation theory here doesn't take r²SCAN with spin, so the electronic permittivity is HSE06's, on the same structure. The field's first k-mesh was too coarse, so HSE06's response is from a finer one.", "Of the 3.37 that the ions add to the mean permittivity, 2.25 comes from the vibration at 290 cm⁻¹ (kinetic energy 50% S and 49% Cr) and 0.71 from that at 182 cm⁻¹ (75% K, 13% Cr and 12% S). The lowest vibration that adds 0.1 or more is at 119 cm⁻¹ (74% K and 18% Cr), and adds 0.26. The polar vibrations' mean frequency, weighted by what each adds and taken over inverse squares, is 223 cm⁻¹.", "The lowest optical vibration's kinetic energy is 74% K and 18% Cr, and the highest one's 54% Cr and 46% S.", "The structure's symmetry forbids piezoelectricity.", "For comparison, the crystal was relaxed again and calculated wholly in PBEsol, with a U of 2.8 eV on Cr. Its volume there is 1.7% smaller. Its gap on the k-mesh is then 1.46 eV. That gives a mean electronic permittivity of 7.22 and a static one of 10.2, with the lowest vibration at 118 cm⁻¹. That relaxation, and any run in PBEsol with phonons or Berry phases, count in this record's times, but not in its values.", "The remaining notes are on the crystal's structure and ground state.", "The magnetic order is undecided, since the lowest states are too close to rank with confidence.", "The gap depends on the order: in r²SCAN and on the same k-points, another state, with opposed spins and no net moment, has a gap that is 0.19 eV wider.", "Without a U, the gap in r²SCAN of a compound with moments on an open d shell can be several times too narrow."]}, "run_times": {"this_property": ["r²SCAN finite-difference Γ-point phonons with their ground state (4 atoms, 242 k-points, spin-polarised): 24 s on 16 vCPUs (Intel Xeon).", "r²SCAN single point with Berry-phase polarisation, 5 runs (4 atoms, 8×8×8 k-mesh, spin-polarised): 9 to 23 s each on 4 vCPUs (Intel Xeon), summing to 1.7 min.", "HSE06 single point (4 atoms, 64 k-points, spin-polarised): 14 s on 16 vCPUs (Intel Xeon).", "HSE06 DFPT permittivity and Born charges with their ground state (4 atoms, 64 k-points, spin-polarised): 3.7 min on 16 vCPUs (AMD EPYC).", "PBEsol+U single point, 3 runs (4 atoms, spin-polarised): from 5 s (128 k-points) to 7 s (500 k-points) on 4 vCPUs, summing to 18 s.", "PBEsol+U single point with band energies, 7 runs (4 atoms, 500 k-points, spin-polarised): from 6 s (bands at 12 k-points) to 10 s (bands at 95 k-points) on 4 vCPUs, summing to 54 s.", "PBEsol+U DFPT permittivity and Born charges with their ground state (4 atoms, 64 k-points, spin-polarised): 30 s on 4 vCPUs (Intel Xeon).", "PBEsol+U DFPT permittivity and Born charges with their ground state (4 atoms, 242 k-points, further k-points of its own for the field's response, spin-polarised): 30 s on 4 vCPUs (Intel Xeon).", "HSE06 DFPT permittivity and Born charges with their ground state (4 atoms, 256 k-points, further k-points of its own for the field's response, spin-polarised): 2.1 min on 32 vCPUs (Intel Xeon).", "PBEsol+U relaxation (4 atoms, 128 k-points, spin-polarised, 5 steps): 9 s on 4 vCPUs (Intel Xeon).", "PBEsol+U DFPT Γ-point phonons, permittivity and Born charges with their ground state (4 atoms, 242 k-points, further k-points of its own for the field's response, spin-polarised): 15 s on 16 vCPUs (Intel Xeon).", "Together these used 2.6 vCPU-hours."]}}